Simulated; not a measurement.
{"formula": "BaHfF6", "space_group": "Cmme", "property": "relaxed structure and formation energy", "method": {"name": "r²SCAN", "program": "dft", "known_error": "On oxides and halides in our tests, it missed measured formation enthalpies by 0.07 eV per atom and volumes by 1% on average. Its competing phases and elements may have used any of our builds. Put on one zero, their energies agreed within 0.13 meV per atom in nine of ten, but about one magnetic run in fifty ended in another state."}, "notes": ["A learned potential took the relaxation's first steps, and DFT finished it. No distortion of lower symmetry was looked for, except any that an order of spins or orbitals brings, so the crystal may be unstable against one.", "The values with spin–orbit coupling rest on a further run, with no atom moved. All the others leave it out.", "The hull is built from a list of measured and predicted phases of these elements, in the same method. Most of those were relaxed by a learned potential and then loosely by DFT, which in a few left the potential's cell as it was.", "In our tests the cohesive energies of 22 transition metals missed by 0.4 eV per atom on average, and a compound carries its elements' errors in proportion.", "A label such as F1 counts that element's sites, in the structure's order.", "The formation energy is relative to bcc Ba, hcp Hf and F₂ molecules.", "The relaxed crystal is itself among the listed phases, one from the Materials Project.", "The gap of a halide in r²SCAN is typically 25 to 35% too narrow, by our tests.", "With spin–orbit coupling a gap in r²SCAN is usually too narrow, so it needn't be nearer the real one than the gap without."], "caution": "Some of these results are doubtful; see the notes after them.", "values": {"formation_energy_eV_per_atom": -4.183, "energy_above_hull_meV_per_atom": 9, "cohesive_energy_eV_per_atom": 5.89, "band_gap_eV": 8.05, "gap_is_direct": false, "least_direct_gap_eV": 8.09, "density_g_per_cm3": 6.01, "volume_Å3_per_atom": 14.85, "magnetic_order": "none", "formation_energy_with_spin_orbit_eV_per_atom": -4.18, "band_gap_with_spin_orbit_eV": 7.92, "least_direct_gap_with_spin_orbit_eV": 7.98, "dimensions_of_bonding": 3, "is_polar": false, "nearest_neighbours_Å": {"Hf–F": 2.03, "Ba–F": 2.61}, "neighbours": {"Ba": "10 F (2 at 2.61, 4 at 2.67 and 4 at 2.92 Å)", "Hf": "8 F (4 at 2.03 and 4 at 2.21 Å)", "F1": "2 Hf at 2.21 Å (118° apart) and 1 Ba at 2.61 Å", "F2": "1 Hf at 2.03 Å and 2 Ba at 2.67 and 2.92 Å"}, "shortest_distances_of_other_pairs_Å": {"Hf–Hf": 3.79, "Ba–Ba": 3.85}, "lowest_mixture_of_other_formulas": [{"formula": "Ba2HfF8", "space_group": "Pnma", "share_of_atoms": 0.688, "formation_energy_eV_per_atom": -4.231, "structure_is_by_analogy": true}, {"formula": "HfF4", "space_group": "P4_2/m", "share_of_atoms": 0.312, "formation_energy_eV_per_atom": -4.076, "structure_is_by_analogy": true}], "energy_above_that_mixture_meV_per_atom": 0}, "structure": {"cell": {"a": 7.578, "b": 11.487, "c": 5.459}, "sites": [["Ba", "4g", 0, 0.25, 0.4375], ["Hf", "4a", 0.25, 0, 0], ["F", "8m", 0, 0.0656, 0.1571], ["F", "16o", 0.1922, 0.1259, 0.7525]], "relaxed_in": "r²SCAN", "before_relaxation": {"source": "a calculated one from the Materials Project", "space_group": "Cmme", "cell": {"a": 7.545, "b": 11.47, "c": 5.463}, "sites": [["Ba", "4g", 0, 0.25, 0.4364], ["Hf", "4a", 0.25, 0, 0], ["F", "8m", 0, 0.065, 0.1563], ["F", "16o", 0.1928, 0.1254, 0.7537]]}}, "notes_on_the_results": {"notes": ["Through its 10 F, Ba shares faces with 2 Ba, edges with 4 Hf, and corners with 4 Hf. Through its 8 F, Hf shares edges with 4 Ba and 2 Hf, and corners with 4 Ba.", "The crystal lies 9 meV per atom above another structure of this formula, one built by analogy with a form of BaZrF₆, in space group P2_1/c. That structure has a formation energy of −4.192 eV per atom and 14.1 Å³ per atom, and is listed with 32 atoms in its primitive cell. On its own mesh of k-points, that structure's gap is 8.1 eV in r²SCAN.", "The HfF₄ in the mixture lies 6 meV per atom below a measured form, which is in space group C2/c (COD 1539700).", "No moments survive from a start with parallel spins.", "The band gap is indirect, from Γ to the zone-boundary point k = (0, 1, 0). The least direct gap lies at the zone-boundary point k = (0, 1, 0). Here k is in the reciprocal axes of the conventional cell."]}, "run_times": {"relaxation_and_ground_state": ["r²SCAN single point, 3 runs (16 atoms): from 5 s (24 k-points) to 22 s (192 k-points) on 4 vCPUs, summing to 38 s.", "r²SCAN relaxation (16 atoms, 48 k-points, 5 steps): 26 s on 4 vCPUs (Intel Xeon Platinum 8259CL).", "r²SCAN single point with band energies, 2 runs (16 atoms, 48 k-points): 11 s (bands at 14 k-points) and 44 s (bands at 70 k-points) on 4 vCPUs (Intel Xeon).", "r²SCAN+SOC single point with band energies (16 atoms, 24 k-points, bands at 10 k-points): 22 s on 4 vCPUs (Intel Xeon 6975P-C).", "r²SCAN+SOC single point with band energies (16 atoms, 24 k-points, with a search for the band edges over many further k-points): 25 s on 16 vCPUs (Intel Xeon).", "Together these used 16 vCPU-minutes."]}}